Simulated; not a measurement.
{"stack_from_the_bottom_up": "Cu(111) | Pt2Al3(11-20)", "subject": "The electrical resistance and the adhesion of a clean, sharp join of two conductors, as at the floor of a via in a chip's wiring.", "series": ["Sharp joins with Cu(111) (what changes is the other conductor, and with it the match of the lattices)", "Sharp joins with Pt2Al3(11-20) (what changes is the other conductor, and with it the match of the lattices)"], "method": {"structure": "Plane-wave PAW r²SCAN in our DFT code, at 0 K, with a smooth cutoff centred on 570 eV and no spin–orbit coupling. The slab has 175 atoms and 112 Å², with vacuum beyond it and a dipole correction. Its crystals share one plane lattice, at which each bulk was relaxed along the normal. Each lead's outer planes keep that bulk's spacing, and the upper ones move as one block. The rest was relaxed with 8 k-points in the plane and 0.2 eV of Gaussian smearing, without spin.", "search": "The learned potentials PET-MAD-XS and PET-MAD proposed forms, in 360 relaxations and short anneals. Those varied each crystal's translation and twin, and the number of each lead's atoms at its face (by whole formula units), which come from or go to its bulk. 2 of 2 independent searches ended within 0.01 J/m² of PET-MAD's lowest. r²SCAN relaxed 6 forms, and the lowest that kept both leads' crystals whole is given. The faces, their terminations and orientation, and the repeat were chosen, and not searched. The interfaces were kept sharp, so mixing and reaction weren't tried.", "resistance": "Landauer transmission at zero bias between two semi-infinite perfect crystals, from plane-wave PAW DFT in our DFT code, in r²SCAN, PBEsol, LAK (the meta-GGA of Lebeda, Aschebrock and Kümmel) and PBEsol+SOC (with spin–orbit coupling), all on one structure. The junction's potential comes from a slab of 350 atoms, with about 15 Å or more of each crystal, k-points that span 38 Å or more, a Gaussian smearing of 0.1 eV and no search for lower electronic states. Each crystal's potential comes from a bulk run of its own. The plane waves fade out smoothly around 570 eV in r²SCAN, 360 eV in PBEsol, 570 eV in LAK and 360 eV in PBEsol+SOC. The conductance per area, G, is averaged over the electrons' energies at 300 K, with the atoms at rest, and is summed over 50 inequivalent k-points in r²SCAN, on a fixed mesh of 12×8. With G₁ and G₂ the perfect crystals' ballistic conductances, the specific resistance is 1/G − (1/G₁ + 1/G₂)/2, a formula that takes the arriving electrons' directions to be randomised. 1 fΩ m² is 10⁻¹⁵ Ω m².", "adhesion": "The work of adhesion parts two materials. A bare lead is left with a perfect, pure face, for which any atoms come from or go to its bulk. Each half keeps the stack's plane lattice, and was shaken and relaxed by r²SCAN, with no search for reconstructions. The energies are single points with 16 k-points and 0.15 eV of smearing, extrapolated to none, each with a search for lower electronic states, which tries other magnetic orders in r²SCAN only. PBEsol and RPBE use r²SCAN's structures, scaled evenly to their own mean volume of the two leads."}, "checks_and_errors": {"resistance": "This method missed its lab check. On sharp joins of 27 pairs of elemental metals, the main method differed from the resistances measured in cold, mostly sputtered multilayers by a factor of 1.8 on average, with 16 too high, and several off by over threefold. A magnet counted by a quarter of the sum of its two spins' resistances. Without the 4 pairs that mix most in those samples the mean factor was 1.6. Where two pairs' measurements differ by over 75%, it ordered them rightly 83% of the time. Through a layer of h-BN it was many orders of magnitude under the one measurement, whose transferred sheet may not have been in clean contact. We found no usable measurement for a conducting liner, a residue or a compound's join. As a second code, SIESTA with TBtrans repeated 88 of our smaller junctions in PBEsol, on the same structures and by the same formula. Of those, 53 had a liner or residue, and 81 were drawn at random. It gave no result on 2 more. It hadn't finished 2 more. Our DFT code's whole resistance differed from SIESTA's by a median 1.9%, and by at most 17%.", "adhesion": "Works of adhesion missed our lab check, on 12 similar pairs, nearly all with Cu. Clean cells at 0 K differed from the measurements, most of which were made hot, by 99% of their size on average (10 too high).", "our_tests_of_these_stacks": "In 12 stacks, longer leads with refined k-points moved the resistance by under 4%, but by 9% through graphene. In eight, denser k-points moved the work by under 1%. Relaxing 4 Å more of each lead moved the work by up to 3%, and the resistance by up to 4% in six joins and by 5, 9 and 21% through three crystalline films. In 12 joins drawn at random, a search of twice the effort from another seed found a form over 0.01 J/m² lower once, by 0.02 J/m². Another orientation can change both values far more. ", "limits": "A real join is often rough, mixed or contaminated. A small repeat has no widely spaced misfit dislocations, and fixes the crystals' orientation and strain."}, "layers_in_r²SCAN": {"lower Cu": {"crystal": "fcc", "surface_cells": 20, "principal_strains_in_the_plane_percent": [1.1, 0.2], "strain_along_the_normal_percent": -0.5}, "upper Pt2Al3": {"crystal": "space group P-3m1", "surface_cells": 3, "principal_strains_in_the_plane_percent": [-0.2, -1.1], "strain_along_the_normal_percent": 0.5, "least_angle_between_its_closest_rows_and_those_of_the_crystal_below_deg": 14}, "atoms_added_to_the_lower_and_the_upper_lead's_perfect_face": [0, 0]}, "resistance": {"by_method": {"r²SCAN": {"specific_resistance_fOhm_m2": 0.767, "conductance_per_fOhm_m2": 0.4492, "perfect_crystal's_ballistic_conductance_per_fOhm_m2": {"lower Cu": 1.11, "upper Pt2Al3": 0.495}, "percent_of_channels_reflected": {"lower Cu": 59.6, "upper Pt2Al3": 9.32}, "percent_that_must_reflect_for_want_of_a_channel_at_the_same_wavevector_of_this_cell": {"lower Cu": 55.0, "upper Pt2Al3": 0.0}, "change_in_the_resistance_on_every_other_k_point_percent": 0.5}, "PBEsol": {"specific_resistance_fOhm_m2": 0.761, "conductance_per_fOhm_m2": 0.4506, "perfect_crystal's_ballistic_conductance_per_fOhm_m2": {"lower Cu": 1.11, "upper Pt2Al3": 0.496}, "percent_of_channels_reflected": {"lower Cu": 59.4, "upper Pt2Al3": 9.23}, "percent_that_must_reflect_for_want_of_a_channel_at_the_same_wavevector_of_this_cell": {"lower Cu": 55.0, "upper Pt2Al3": 0.0}, "change_in_the_resistance_on_every_other_k_point_percent": 1.0}, "LAK": {"specific_resistance_fOhm_m2": 0.769, "conductance_per_fOhm_m2": 0.4482, "perfect_crystal's_ballistic_conductance_per_fOhm_m2": {"lower Cu": 1.11, "upper Pt2Al3": 0.494}, "percent_of_channels_reflected": {"lower Cu": 59.7, "upper Pt2Al3": 9.32}, "percent_that_must_reflect_for_want_of_a_channel_at_the_same_wavevector_of_this_cell": {"lower Cu": 56.0, "upper Pt2Al3": 0.0}, "change_in_the_resistance_on_every_other_k_point_percent": 0.2}, "PBEsol+SOC": {"specific_resistance_fOhm_m2": 0.785, "conductance_per_fOhm_m2": 0.4413, "perfect_crystal's_ballistic_conductance_per_fOhm_m2": {"lower Cu": 1.11, "upper Pt2Al3": 0.485}, "percent_of_channels_reflected": {"lower Cu": 60.2, "upper Pt2Al3": 9.05}, "percent_that_must_reflect_for_want_of_a_channel_at_the_same_wavevector_of_this_cell": {"lower Cu": 56.0, "upper Pt2Al3": 0.0}, "change_in_the_resistance_on_every_other_k_point_percent": 0.9}}, "range_across_methods_as_percent_of_their_mean": 3.1, "what_it_adds_to_a_via_of_10_by_10_nm_in_r²SCAN_ohm": 7.67, "specific_resistance_if_the_join_scattered_every_electron_at_random_from_r²SCAN's_leads_fOhm_m2": 1.46}, "adhesion": {"lower Cu | upper Pt2Al3": {"work_of_adhesion_J_m2": {"r²SCAN": 2.4, "PBEsol": 2.56, "RPBE": 1.78}, "work_functions_of_the_parted_faces_in_r²SCAN_eV": {"lower half": 4.82, "upper half": 4.9}}}, "bonds_and_charges_in_r²SCAN": {"lower Cu | upper Pt2Al3": {"spacing_of_the_two_first_layers_A": 2.23, "their_ranges_of_heights_A": [0.21, 0.2], "pairs_of_the_two_materials": {"Cu-Al": {"shortest_A": 2.43, "within_3.04_A": {"per_nm2": 21.4, "mean_A": 2.65}}, "Cu-Pt": {"shortest_A": 2.51, "within_3.22_A": {"per_nm2": 16.0, "mean_A": 2.74}}}, "atoms_at_the_interface": {"lower Cu": {"Cu": {"atoms": 20, "mean_bader_charge_e": -0.13}}, "upper Pt2Al3": {"Al": {"atoms": 9, "mean_bader_charge_e": 1.96}, "Pt": {"atoms": 6, "mean_bader_charge_e": -2.59}}}}, "the leads' deeper relaxed planes": {"lower Cu": {"Cu": {"atoms": 40, "mean_bader_charge_e": 0.0}}, "upper Pt2Al3": {"Al": {"atoms": 18, "mean_bader_charge_e": 2.15}, "Pt": {"atoms": 12, "mean_bader_charge_e": -3.2}}}, "net_bader_charge_e_per_nm2": {"lower Cu": -2.2, "upper Pt2Al3": 2.2}}, "structure": {"about": "The relaxed slab. Its first 40 atoms and its next 30 are perfect crystal, which the lower and the upper lead continue.", "cell_A": [[8.8565, 0.0, 0.0], [-0.0385, 12.6662, 0.0], [0.0, 0.0, 32.0]], "atoms_A": [["Cu", 2.983, 5.085, 8.555], ["Cu", 5.193, 6.352, 8.555], ["Cu", 7.404, 7.619, 8.555], ["Cu", 0.757, 8.885, 8.555], ["Cu", 2.968, 10.152, 8.555], ["Cu", 5.178, 11.418, 8.555], ["Cu", 7.427, 0.019, 8.555], ["Cu", 0.78, 1.285, 8.555], ["Cu", 2.991, 2.552, 8.555], ["Cu", 5.201, 3.819, 8.555], ["Cu", 7.411, 5.085, 8.555], ["Cu", 0.765, 6.352, 8.555], ["Cu", 2.975, 7.619, 8.555], ["Cu", 5.186, 8.885, 8.555], ["Cu", 7.396, 10.152, 8.555], ["Cu", 0.75, 11.418, 8.555], ["Cu", 2.998, 0.019, 8.555], ["Cu", 5.209, 1.285, 8.555], ["Cu", 7.419, 2.552, 8.555], ["Cu", 0.773, 3.819, 8.555], ["Cu", 3.729, 6.357, 6.5], ["Cu", 5.939, 7.623, 6.5], ["Cu", 8.149, 8.89, 6.5], ["Cu", 1.503, 10.156, 6.5], ["Cu", 3.713, 11.423, 6.5], ["Cu", 5.962, 0.024, 6.5], ["Cu", 8.172, 1.29, 6.5], ["Cu", 1.526, 2.557, 6.5], ["Cu", 3.737, 3.823, 6.5], ["Cu", 5.947, 5.09, 6.5], ["Cu", 8.157, 6.357, 6.5], ["Cu", 1.511, 7.623, 6.5], ["Cu", 3.721, 8.89, 6.5], ["Cu", 5.931, 10.156, 6.5], ["Cu", 8.142, 11.423, 6.5], ["Cu", 1.534, 0.024, 6.5], ["Cu", 3.744, 1.29, 6.5], ["Cu", 5.955, 2.557, 6.5], ["Cu", 8.165, 3.823, 6.5], ["Cu", 1.519, 5.09, 6.5], ["Al", 2.682, 0.084, 23.253], ["Al", 8.574, 4.306, 23.253], ["Al", 5.609, 8.528, 23.253], ["Al", 6.517, 11.418, 23.253], ["Al", 3.591, 2.974, 23.253], ["Al", 0.626, 7.196, 23.253], ["Al", 7.665, 1.415, 23.253], ["Al", 4.7, 5.637, 23.253], ["Al", 1.735, 9.859, 23.253], ["Pt", 5.14, 0.794, 23.253], ["Pt", 2.175, 5.016, 23.253], ["Pt", 8.067, 9.238, 23.253], ["Pt", 0.185, 12.04, 23.253], ["Pt", 6.115, 3.596, 23.253], ["Pt", 3.15, 7.818, 23.253], ["Al", 5.628, 2.195, 25.369], ["Al", 2.663, 6.417, 25.369], ["Al", 8.555, 10.639, 25.369], ["Al", 0.645, 0.863, 25.369], ["Al", 6.536, 5.085, 25.369], ["Al", 3.571, 9.307, 25.369], ["Al", 1.755, 3.526, 25.369], ["Al", 7.646, 7.748, 25.369], ["Al", 4.681, 11.97, 25.369], ["Pt", 8.086, 2.905, 25.369], ["Pt", 5.121, 7.127, 25.369], ["Pt", 2.156, 11.349, 25.369], ["Pt", 3.17, 1.485, 25.369], ["Pt", 0.205, 5.707, 25.369], ["Pt", 6.096, 9.929, 25.369], ["Cu", 0.683, 1.402, 14.674], ["Cu", 2.931, 2.632, 14.689], ["Cu", 5.165, 3.766, 14.805], ["Cu", 7.446, 5.061, 14.688], ["Cu", 0.822, 6.49, 14.676], ["Cu", 3.027, 7.666, 14.782], ["Cu", 5.199, 8.817, 14.719], ["Cu", 7.43, 10.107, 14.692], ["Cu", 0.671, 11.534, 14.748], ["Cu", 2.93, 0.029, 14.728], ["Cu", 5.097, 1.181, 14.753], ["Cu", 7.255, 2.502, 14.638], ["Cu", 0.711, 3.902, 14.718], ["Cu", 2.944, 5.113, 14.771], ["Cu", 5.215, 6.217, 14.651], ["Cu", 7.407, 7.592, 14.646], ["Cu", 0.765, 8.967, 14.85], ["Cu", 2.933, 10.184, 14.687], ["Cu", 5.22, 11.326, 14.68], ["Cu", 7.373, 0.017, 14.847], ["Cu", 1.491, 2.581, 12.64], ["Cu", 3.71, 3.845, 12.68], ["Cu", 5.94, 5.043, 12.651], ["Cu", 8.156, 6.331, 12.641], ["Cu", 1.519, 7.669, 12.677], ["Cu", 3.713, 8.906, 12.673], ["Cu", 5.922, 10.118, 12.645], ["Cu", 8.108, 11.429, 12.677], ["Cu", 1.494, 0.044, 12.665], ["Cu", 3.69, 1.296, 12.668], ["Cu", 5.877, 2.528, 12.637], ["Cu", 8.137, 3.788, 12.637], ["Cu", 1.5, 5.102, 12.661], ["Cu", 3.702, 6.367, 12.67], ["Cu", 5.921, 7.589, 12.637], ["Cu", 8.157, 8.878, 12.656], ["Cu", 1.468, 10.185, 12.683], ["Cu", 3.692, 11.438, 12.663], ["Cu", 5.931, 0.01, 12.686], ["Cu", 8.118, 1.265, 12.65], ["Cu", 2.243, 3.83, 10.598], ["Cu", 4.453, 5.096, 10.611], ["Cu", 6.667, 6.342, 10.595], ["Cu", 0.026, 7.618, 10.604], ["Cu", 2.229, 8.906, 10.61], ["Cu", 4.439, 10.16, 10.601], ["Cu", 6.644, 11.419, 10.613], ["Cu", 0.037, 0.018, 10.6], ["Cu", 2.245, 1.293, 10.6], ["Cu", 4.443, 2.561, 10.603], ["Cu", 6.666, 3.809, 10.592], ["Cu", 0.029, 5.078, 10.598], ["Cu", 2.235, 6.367, 10.611], ["Cu", 4.443, 7.629, 10.605], ["Cu", 6.664, 8.878, 10.598], ["Cu", 0.01, 10.159, 10.609], ["Cu", 2.22, 11.43, 10.611], ["Cu", 4.467, 0.028, 10.609], ["Cu", 6.671, 1.28, 10.602], ["Cu", 0.029, 2.542, 10.592], ["Al", 2.536, 6.466, 16.881], ["Al", 8.545, 10.623, 16.878], ["Al", 5.732, 2.194, 16.871], ["Al", 6.424, 5.056, 16.923], ["Al", 3.58, 9.276, 16.92], ["Al", 0.729, 0.815, 17.035], ["Al", 7.57, 7.731, 17.074], ["Al", 4.646, 12.014, 16.956], ["Al", 1.85, 3.555, 16.908], ["Pt", 5.056, 7.157, 16.973], ["Pt", 2.144, 11.293, 16.953], ["Pt", 8.208, 2.862, 16.961], ["Pt", 0.092, 5.673, 16.965], ["Pt", 6.084, 9.992, 16.954], ["Pt", 3.241, 1.487, 16.964], ["Al", 5.57, 8.575, 19.023], ["Al", 2.708, 0.056, 19.018], ["Al", 8.577, 4.283, 19.026], ["Al", 0.604, 7.174, 19.032], ["Al", 6.52, 11.423, 19.028], ["Al", 3.592, 2.963, 19.024], ["Al", 1.731, 9.854, 19.029], ["Al", 7.684, 1.419, 19.023], ["Al", 4.692, 5.654, 19.021], ["Pt", 8.063, 9.243, 19.04], ["Pt", 5.169, 0.805, 19.042], ["Pt", 2.181, 5.016, 19.016], ["Pt", 3.116, 7.811, 19.043], ["Pt", 0.186, 12.019, 19.047], ["Pt", 6.107, 3.593, 19.014], ["Al", 8.555, 10.636, 21.162], ["Al", 5.633, 2.192, 21.153], ["Al", 2.656, 6.418, 21.151], ["Al", 3.567, 9.304, 21.144], ["Al", 0.649, 0.86, 21.14], ["Al", 6.535, 5.083, 21.132], ["Al", 4.684, 11.975, 21.141], ["Al", 1.754, 3.528, 21.135], ["Al", 7.637, 7.747, 21.142], ["Pt", 2.163, 11.347, 21.15], ["Pt", 8.086, 2.9, 21.147], ["Pt", 5.118, 7.12, 21.142], ["Pt", 6.09, 9.932, 21.151], ["Pt", 3.168, 1.491, 21.143], ["Pt", 0.202, 5.707, 21.148]]}, "run_times": ["r²SCAN relaxation of a bulk crystal, in our DFT code (1 atoms): 6 s on 8 vCPUs (AMD EPYC).", "r²SCAN relaxation of a bulk crystal, in our DFT code (5 atoms): 51 s on 16 vCPUs (AMD EPYC).", "r²SCAN relaxation of the bulk crystals on their common plane lattice, in our DFT code (5 atoms): 307 s on 16 vCPUs (Intel Xeon).", "search for the stack's forms with the learned potentials PET-MAD-XS and PET-MAD, 2 runs (175 atoms): 673 to 676 s each on 16 vCPUs (AMD EPYC, Intel Xeon).", "r²SCAN relaxation of the stack, in our DFT code, 6 runs (172 to 175 atoms): 162 to 597 s each on 32 vCPUs (AMD EPYC, Intel Xeon).", "r²SCAN single point of a strained bulk crystal, in our DFT code (1 atoms): 58 s on 16 vCPUs (AMD EPYC).", "r²SCAN single point, in our DFT code, in which at least one calculation stopped for want of memory: 1,489 s on 32 vCPUs (AMD EPYC).", "r²SCAN single point, in our DFT code, 2 runs (100 to 175 atoms): 62 to 84 s each on one H100.", "r²SCAN relaxation of one of the parted halves, in our DFT code, 2 runs (75 to 100 atoms): 144 to 155 s each on 16 vCPUs (AMD EPYC, Intel Xeon).", "r²SCAN single point, in our DFT code, in which at least one calculation stopped for want of memory: 418 s on 16 vCPUs (AMD EPYC).", "PBEsol relaxation of a bulk crystal, in our DFT code (1 atoms): 5 s on 8 vCPUs (AMD EPYC).", "PBEsol relaxation of a bulk crystal, in our DFT code (5 atoms): 25 s on 16 vCPUs (AMD EPYC).", "PBEsol single point, in our DFT code, in which at least one calculation stopped for want of memory: 176 s on 16 vCPUs (AMD EPYC).", "PBEsol single point, in our DFT code (100 atoms): 325 s on 32 vCPUs (AMD EPYC).", "RPBE relaxation of a bulk crystal, in our DFT code (1 atoms): 5 s on 8 vCPUs (AMD EPYC).", "RPBE relaxation of a bulk crystal, in our DFT code (5 atoms): 29 s on 16 vCPUs (Intel Xeon).", "RPBE single point, in our DFT code, in which at least one calculation stopped for want of memory: 265 s on 16 vCPUs (AMD EPYC).", "RPBE single point, in our DFT code (100 atoms): 301 s on 32 vCPUs (AMD EPYC).", "r²SCAN single point, in our DFT code (75 atoms): 900 s on 16 vCPUs (Intel Xeon).", "PBEsol single point, in our DFT code (75 atoms): 214 s on 16 vCPUs (AMD EPYC).", "RPBE single point, in our DFT code (75 atoms): 214 s on 16 vCPUs (AMD EPYC).", "PBEsol single point, in our DFT code (175 atoms): 44 s on one H100.", "RPBE single point, in our DFT code (175 atoms): 44 s on one H100.", "r²SCAN transmission in our DFT code (350 atoms): 316 s on one H100.", "PBEsol transmission in our DFT code (350 atoms): 146 s on one H100.", "LAK transmission in our DFT code (350 atoms): 294 s on one H100.", "PBEsol+SOC transmission in our DFT code (350 atoms): 1,110 s on one H100."]}